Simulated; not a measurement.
{"formula": "Sc5Zr5Ga6", "space_group": "Amm2", "property": "Bader charges", "method": {"name": "r²SCAN, with Bader's analysis of the density", "program": "our DFT code", "known_error": "In our tests on over 100 crystals, our DFT code's and VASP's mean charges of an element differed by 0.01 e in the median, and by about 0.3 e at most, in perchlorates, where our DFT code's match a calculation with all the electrons."}, "notes": ["Sites are numbered by element in the order of the structure's list, and are given only where an element's atoms differ by 0.05 e or more.", "A Bader charge is not an oxidation state: in a salt it's usually smaller, and in an alloy it also counts how the atoms share the space.", "Our own script averages the atoms' charges, and gives any maximum of the density on a bond between two like atoms of a non-metal or metalloid to those atoms.", "Electrons between the atoms, as in an electride, count as an atom's unless the density has a maximum there."], "values": {"mean_charges_e": {"Sc": 1.42, "Zr": 1.02, "Ga": -2.04}, "charges_of_unlike_sites_e": {"Ga1": -2.06, "Ga2": -2.06, "Ga3": -2.06, "Ga4": -1.99}, "mean_basin_volumes_Å3": {"Sc": 12.1, "Zr": 19.7, "Ga": 28.0}}, "structure": {"cell": {"a": 5.851, "b": 13.876, "c": 8.06}, "sites": [["Sc", "2a", 0, 0, 0], ["Sc", "8f", 0.25, 0.167, 0.2582], ["Zr", "2b", 0.5, 0, 0.5178], ["Zr", "4d", 0, 0.1198, 0.6391], ["Zr", "4e", 0.5, 0.1187, 0.8753], ["Ga", "2a", 0, 0, 0.3643], ["Ga", "2b", 0.5, 0, 0.1564], ["Ga", "4d", 0, 0.1991, 0.9561], ["Ga", "4e", 0.5, 0.1992, 0.5589]], "relaxed_in": "r²SCAN", "starting_structure": "a calculated one from the Materials Project"}, "ground_state": {"method": "r²SCAN", "program": "our DFT code", "energy_above_hull_meV_per_atom": 16, "magnetic_order": "none"}, "run_times": {"this_property": ["Our DFT code, r²SCAN single point with Bader charges (16 atoms, 288 k-points): 40 s on 16 vCPUs (AMD EPYC)."]}}